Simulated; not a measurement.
{"formula": "Li2ZrS3", "space_group": "C2/m", "property": "orbital make-up of the electronic states", "method": {"name": "r²SCAN, with Löwdin's projections of the states", "program": "our DFT code", "known_error": "In our tests on 61 crystals, our DFT code and VASP agreed within 0.05 eV on a centre and 1 point on a share nine times in ten, but another choice of orbitals often changes a share by 10 to 60% of itself, and typically moves a centre by 0.1 eV, or by 0.3 for an early metal's d and 0.7 for a metal's p."}, "notes": ["Our DFT code projects the states on free atoms' orbitals, made orthogonal by Löwdin's method, and our own script averages over energy, so counts and shares are approximate.", "A shell's centre is the mean energy of the middle 80% of its filled states, over all its element's atoms, and its marks are the means around their 10% and 90% points. Its count includes its share of the bonds, so a formally empty shell has one too.", "Energies are from the valence-band top, and states are counted down to −17 eV. A shell may have gaps between its marks, so its centre is a mean and needn't be a level. Weight in a distant band can pull a mark far out, and the centre too.", "The shares of the highest filled and the lowest empty state are means over any states that are degenerate with them. Those within 0.3 eV can differ, since a flatter band nearby can outweigh that state.", "The rest of the states lies in shells that aren't named, such as most elements' outer s, or in no orbital, as between the atoms. Most metals' empty p shells aren't projected on, so their neighbours' counts and shares take in part of that weight.", "The remaining notes are on the crystal's structure and ground state.", "The gap in r²SCAN is typically 20 to 30% too narrow, by our tests."], "structure": {"cell": {"a": 6.421, "b": 11.113, "c": 6.435, "beta": 109.55}, "sites": [["Li", "2a", 0, 0, 0], ["Li", "2d", 0, 0.5, 0.5], ["Li", "4g", 0, 0.3335, 0], ["Zr", "4h", 0, 0.167, 0.5], ["S", "4i", 0.2352, 0, 0.7443], ["S", "8j", 0.2466, 0.1726, 0.2588]], "relaxed_in": "r²SCAN", "starting_structure": "a calculated one, made by putting other elements into a structure from the Materials Project or the Crystallography Open Database and relaxing it with the learned potential PET-OMat"}, "values": {"filled_shells": {"Zr 4d": {"electrons_per_atom": 2.6, "centre_eV": null, "lower_mark_eV": null, "upper_mark_eV": -1.4}, "S 3p": {"electrons_per_atom": 4.9, "centre_eV": -2.03, "lower_mark_eV": -3.6, "upper_mark_eV": -0.6}}, "shares_within_0.3_eV_of_the_valence_band_top_percent": {"S 3p": 96, "Zr 4d": 2, "the rest": 2}, "shares_within_0.3_eV_of_the_conduction_band_bottom_percent": {"Zr 4d": 72, "S 3p": 17, "the rest": 10}, "shares_of_the_highest_filled_state_percent": {"S 3p": 98, "the rest": 1}, "shares_of_the_lowest_empty_state_percent": {"Zr 4d": 74, "S 3p": 14, "the rest": 12}}, "ground_state": {"method": "r²SCAN", "program": "our DFT code", "energy_above_hull_meV_per_atom": 0, "magnetic_order": "none"}, "notes_on_the_results": {"notes": ["Part of Zr 4d lies far down, among the s bands, which pull its lower mark down to −9.8 eV, and can pull its centre too, which comes out at −3.25 eV, so neither is given as a value."]}, "run_times": {"this_property": ["Our DFT code, r²SCAN single point with density of states (12 atoms, 100 k-points, 1,089-point k-mesh for the density of states): 27 s on 16 vCPUs (Intel Xeon)."]}}